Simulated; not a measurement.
{"formula": "RbNpCl4", "space_group": "C2/c", "property": "band gap", "method": {"name": "HSE06, without phonons or spin–orbit coupling", "program": "dft", "known_error": "We have no test on such magnets, and in our tests on four magnetic dioxides of actinides HSE06 missed the measured gap by 0.3 eV on average."}, "notes": ["HSE06 with spin–orbit coupling isn't set up here for magnets.", "Spin–orbit coupling, which is left out, splits a partly filled f shell, and may change this gap markedly.", "The remaining notes are on the crystal's structure and ground state.", "A partly filled 5f shell has several states in r²SCAN, and a calculation can end in one that is up to 0.1 eV per atom above the lowest, with another gap and another ranking of the magnetic orders.", "The ground state's moments on neptunium are the spins alone, without the orbital moments that spin–orbit coupling brings. The real moments on neptunium, and their order, may be quite different, or they may vanish.", "r²SCAN puts the filled 5f levels of neptunium too high and the empty ones too low, so the real gap may be much wider than r²SCAN's, as it was by 1.5 to 2 eV in our tests of three dioxides.", "The ground state's two gaps alone don't show whether spin–orbit coupling has inverted the bands.", "r²SCAN+rVV10 can choose the wrong magnetic order, or give one to a crystal that really has none."], "caution": "The crystal's structure or ground state is in some doubt; see the notes after the results.", "structure": {"cell": {"a": 8.117, "b": 13.63, "c": 6.933, "beta": 102.98}, "sites": [["Rb", "4e", 0, 0.144, 0.25], ["Np", "4e", 0, 0.4966, 0.25], ["Cl", "8f", 0.0882, 0.3421, 0.5285], ["Cl", "8f", 0.2228, 0.0521, 0.931]], "relaxed_in": "r²SCAN+rVV10", "starting_structure": "a calculated one from the Alexandria database"}, "values": {"band_gap_eV": 1.53, "gap_type": "direct", "valence_top_at": "Γ", "conduction_bottom_at": "Γ", "least_direct_gap_eV": 1.53, "band_gap_with_spin_orbit_eV": null}, "ground_state": {"method": "r²SCAN+rVV10", "program": "dft", "energy_above_hull_meV_per_atom": 110, "band_gap_eV": 0.62, "band_gap_with_spin_orbit_eV": 0.34, "magnetic_order": "ferromagnetic", "kind_of_order_is_decided_in_this_method": false}, "notes_on_the_results": {"notes": ["Both edges belong to the majority spin.", "The remaining notes are on the crystal's structure and ground state.", "The magnetic order is undecided, since the lowest states are too close to rank with confidence."]}, "run_times": {"this_property": ["HSE06 single point with band energies, 2 runs (12 atoms, 3×3×3 k-mesh, bands at 8 k-points, spin-polarised): 11 min each on 16 vCPUs (Intel Xeon).", "PBEsol+U single point, 2 runs (12 atoms, 8 k-points, spin-polarised): 24 to 78 s each on 4 vCPUs (Intel Xeon).", "PBEsol+U search for the lowest filling of the orbitals (12 atoms, 8 k-points, spin-polarised, light settings): 97 s on 4 vCPUs (Intel Xeon).", "Together these used 6.2 vCPU-hours."]}}